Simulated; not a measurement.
{"formula": "Cr23C6", "space_group": "Fm-3m", "property": "relaxed structure and ground state", "method": {"name": "r²SCAN", "program": "VASP 6.6.1", "in_general": "The crystal is relaxed with density functional theory in VASP, a plane-wave PAW code, using r²SCAN, a meta-GGA functional, with spin. DFT starts from a learned potential's guess (PET-MAD or PET-OMat) where that lies near the starting structure, and from the starting structure too where the guess goes far. A few collinear magnetic orders are tried wherever a moment survives, and the relaxation keeps the starting symmetry unless such an order lowers it. All this is at 0 K, for perfectly ordered crystals, without zero-point energy, spin–orbit coupling, a Hubbard U or long-range dispersion forces. VASP gives the energies, forces and stresses, and our own optimiser moves the atoms and the cell, with the stress corrected for the finite cutoff.", "caveats": ["In our tests r²SCAN made most magnetic metals' net moments too large, a few by over half. A weak moment can be several times too large, and even a large one may not be real.", "r²SCAN puts the magnetic metals Cr, Fe and Co too low in energy beside many of their compounds, so one that has been made can seem unstable, most of all where that element is among its competing phases. In our tests, the formation energies of CoSb, Co₂P, Zr₂Co, HfCo₂, FeGe, FeSi and Cr₃Si lay about 0.1 to 0.2 eV per atom above measured ones, but those of Pt's alloys with Cr or Fe (CrPt₃, FePt, FePt₃ and Fe₃Pt) lay about as far below."]}, "notes": ["r²SCAN puts the magnetic metals Cr, Fe and Co too low in energy beside many of their compounds, so one that has been made can seem unstable, most of all where that element is among its competing phases. In our tests, the formation energies of CoSb, Co₂P, Zr₂Co, HfCo₂, FeGe, FeSi and Cr₃Si lay about 0.1 to 0.2 eV per atom above measured ones, but those of Pt's alloys with Cr or Fe (CrPt₃, FePt, FePt₃ and Fe₃Pt) lay about as far below.", "In our tests r²SCAN made most magnetic metals' net moments too large, a few by over half. A weak moment can be several times too large, and even a large one may not be real."], "caution": "Some of these results are doubtful; see the notes after them.", "structure": {"cell": {"a": 10.657}, "sites": [["Cr", "4a", 0, 0, 0], ["Cr", "8c", 0.25, 0.25, 0.25], ["Cr", "32f", 0.3818, 0.3818, 0.3818], ["Cr", "48h", 0, 0.1695, 0.1695], ["C", "24e", 0.2733, 0, 0]], "relaxed_in": "r²SCAN", "starting_structure": "a measured one from the Crystallography Open Database", "before_relaxation": {"space_group": "Fm-3m", "cell": {"a": 10.65}, "sites": [["Cr", "4a", 0, 0, 0], ["Cr", "8c", 0.25, 0.25, 0.25], ["Cr", "32f", 0.3809, 0.3809, 0.3809], ["Cr", "48h", 0, 0.1699, 0.1699], ["C", "24e", 0.2765, 0, 0]]}}, "values": {"volume_Å3_per_atom": 10.43, "density_g_per_cm3": 6.96, "formation_energy_eV_per_atom": 0.094, "cohesive_energy_eV_per_atom": 4.23, "band_gap_eV": 0.0, "magnetic_order": "ferrimagnetic", "net_spin_moment_μB_per_formula_unit": 1.7, "largest_atomic_spin_moment_μB": 2.24}, "measured": ["Measured at an unlisted temperature: a = 10.650 Å (Bowman et al., Acta Crystallographica B 28, 3102, 1972; COD 2107332). The relaxed volume is 0.2% larger. In the measured cell, the relaxed fractional coordinates put every atom within 0.04 Å of its measured place."], "notes_on_the_results": {"notes": ["Relaxed Cr₂₃C₆: space group Fm-3m, 29 atoms in the primitive cell, 10.43 Å³ per atom, 6.96 g/cm³", "Neighbours: Cr1 has 12 Cr at 2.56 Å. Cr2 has 16 Cr (4 at 2.43 and 12 at 2.93 Å). Cr3 has 3 C at 2.12 Å and 10 Cr (1 at 2.43, 3 at 2.52 and 6 at 2.65 Å). Cr4 has 2 C at 2.12 Å (153° apart) and 12 Cr at 2.42 to 2.93 Å. C has 8 Cr at 2.12 Å [CCr₈ square antiprism].", "Formation energy: 0.094 eV per atom, from antiferromagnetic bcc Cr (space group Im-3m) and graphite (space group P6_3/mmc).", "Cohesive energy: 4.23 eV per atom, from free atoms. The elements' own are Cr 3.47, C 7.61.", "Magnetism: undecided, since most of the net moment is that of Cr spins, alone or in chains or layers, on which the other spins' couplings largely cancel, and no order was obtained that differs only in that these alternate. The results here are for the one that ends lowest, which is ferrimagnetic, with a net moment of 1.70 μB per formula unit (μ₀M = 0.065 T). Spins are opposed in all of the Cr4–Cr4 pairs at 2.42 Å and in all of the Cr2–Cr3 pairs at 2.43 Å. The moments within atomic spheres, whose radii are about 0.4 of each atom's shortest bond and so grow with it, are Cr1 2.18; Cr2 2.13 and −2.24; Cr3 −1.83 to 1.80; Cr4 −1.35 to 1.34 μB.", "This is the lowest state found from 37 collinear starts (11 more did not converge). On one structure close to the final one, rougher runs with fewer k-points give the states these energies in meV per magnetic atom, by the share of pairs that are opposed: all of Cr4–Cr4 at 2.42 Å, all of Cr2–Cr3 at 2.43 Å and 2/3 of Cr1–Cr4 at 2.56 Å (0.3 to 2.2 μB on only 87% of the Cr), −68; none of Cr4–Cr4 at 2.42 Å, all of Cr2–Cr3 at 2.43 Å and all of Cr1–Cr4 at 2.56 Å (0.3 to 2.0 μB on Cr), 0; all of Cr2–Cr3 at 2.43 Å (0.9 to 1.8 μB on only 48% of the Cr), +5.8. The order that ends lowest has all of Cr4–Cr4 at 2.42 Å, all of Cr2–Cr3 at 2.43 Å and half of Cr1–Cr4 at 2.56 Å opposed. With each relaxed and with the full k-points, this state lies 44 meV per magnetic atom below the state that parallel spins led to. Some spins of a parallel start turned over by themselves, so there is no relaxed parallel state to compare with. The atoms that count as magnetic here are 74% of the Cr.", "This order shifts atoms by up to 0.05 Å, which is averaged out in the structure above.", "Band gap (r²SCAN): none, so it is a metal. The density of states at the Fermi level, averaged over about 0.1 eV, is 0.50 per eV per atom. Its spin polarisation is 32%, in favour of the minority spin."]}, "run_times": {"this_calculation": ["The learned potential PET-OMat, first guess at the structure, which DFT may not use (29 atoms): 7 s on 4 vCPUs (Intel Xeon).", "VASP, r²SCAN single point, 21 runs (29 atoms, light settings): from 15 min (5×5×5 k-mesh) to 3.9 h (5×5×5 k-mesh, spin-polarised) on 4 vCPUs, summing to 24 h.", "VASP, r²SCAN single point, 21 runs (spin-polarised): from 28 min (29 atoms, 5×5×5 k-mesh, light settings) to 4.9 h (29 atoms, 162 k-points) on 16 vCPUs, summing to 49 h.", "VASP, r²SCAN single point (29 atoms, 6×6×6 k-mesh, spin-polarised): 80 min on 32 vCPUs (Intel Xeon).", "The learned potential PET-OMat, finite-difference Hessian to precondition DFT's relaxation, 6 runs: from 11 s to 15 s (both of those: 29 atoms) on 4 vCPUs, summing to 75 s.", "VASP, r²SCAN relaxation, 2 runs (29 atoms, 4×4×4 k-mesh, spin-polarised): 65 min (6 steps) and 87 min (3 steps) on 16 vCPUs (AMD EPYC).", "VASP, r²SCAN relaxation, 2 runs (29 atoms, 4×4×4 k-mesh, spin-polarised): 72 min (5 steps) and 4.4 h (7 steps) on 32 vCPUs (AMD EPYC).", "VASP, r²SCAN single point, unfinished, 12 runs (spin-polarised): from 6.0 h to 6.0 h (both of those: 29 atoms, 5×5×5 k-mesh, light settings) on 16 vCPUs, summing to 72 h.", "VASP, r²SCAN single point, with its SCF unconverged, 2 runs (29 atoms, 5×5×5 k-mesh, spin-polarised, light settings): 3.0 to 3.2 h each on 16 vCPUs (AMD EPYC).", "VASP, check of an input that wasn't run, unfinished: 2 s on 16 vCPUs (AMD EPYC).", "VASP, check of an input that wasn't run, unfinished: 1 s on 32 vCPUs (AMD EPYC).", "VASP, r²SCAN relaxation, with its SCF unconverged (29 atoms, 4×4×4 k-mesh, spin-polarised): 2.5 h on 32 vCPUs (AMD EPYC).", "VASP, r²SCAN relaxation, unfinished, 2 runs (spin-polarised): 5.0 h (58 atoms, 36 k-points) and 10 h (29 atoms, 4×4×4 k-mesh) on 32 vCPUs.", "VASP, r²SCAN single point with band energies (29 atoms, 162 k-points, bands at 80 k-points, spin-polarised): 61 min on 32 vCPUs (Intel Xeon).", "Together these used 2979 vCPU-hours."]}}